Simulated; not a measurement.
{"formula": "Bi5Al2O12", "space_group": "C2/m", "property": "band gap", "method": {"name": "HSE06, without phonons or spin–orbit coupling", "program": "dft", "known_error": "In our tests HSE06 and r²SCAN disagreed on which magnets are half-metals, as on Co₂MnSi and Co₂FeSi, and we have no test of one spin's gap against measurement."}, "notes": ["HSE06 exaggerates a metal's splitting of the spins, and can make a half-metal of one that really has no such gap, or no moments.", "The calculation keeps the crystal's symmetry, so it could miss a gap that needs orbitals or charges to order, or atoms to pair.", "The remaining notes are on the crystal's structure and ground state.", "Without a U, r²SCAN can turn an insulating oxide or halide with moments into a metal.", "r²SCAN can give a metal moments that are too large, or that the real one lacks, and can choose the wrong order."], "caution": "The crystal's structure or ground state is in some doubt; see the notes after the results.", "values": {"band_gap_eV": 0.0, "gap_of_one_spin_eV": 1.99, "sizes_of_the_largest_moments_within_atomic_spheres_μB": {"O": 0.11}}, "structure": {"cell": {"a": 12.463, "b": 5.971, "c": 7.015, "beta": 106.53}, "sites": [["Bi", "2a", 0, 0, 0], ["Bi", "4i", 0.3134, 0, 0.6581], ["Bi", "4i", 0.3224, 0, 0.152], ["Al", "4h", 0, 0.2347, 0.5], ["O", "4i", 0.0016, 0, 0.6838], ["O", "4i", 0.4999, 0, 0.679], ["O", "8j", 0.1298, 0.2386, 0.0667], ["O", "8j", 0.158, 0.2667, 0.5791]], "relaxed_in": "r²SCAN", "starting_structure": "a calculated one from the Alexandria database"}, "ground_state": {"method": "r²SCAN", "program": "dft", "energy_above_hull_meV_per_atom": 76, "band_gap_eV": 0.0, "band_gap_with_spin_orbit_eV": 0.0, "magnetic_order": "ferromagnetic", "kind_of_order_is_decided_in_this_method": false}, "notes_on_the_results": {"notes": ["It is a half-metal in HSE06: the majority spin has a gap of 1.99 eV, with the Fermi level about 0.3 eV above the gap's lower edge.", "In r²SCAN it isn't a half-metal.", "The remaining notes are on the crystal's structure and ground state.", "The magnetic order is undecided, since no order with opposed spins was tried.", "By the formula's charges, its Bi has a partly filled s shell, so in the real crystal those ions may split into two valences, and have no moments. In our tests the lowest forms of BaBiO₃, SrBiO₃ and BiO₂ had two Bi sites and no moments."]}, "run_times": {"this_property": ["HSE06 single point with band energies (19 atoms, 60 k-points, bands at 15 k-points, spin-polarised): 18 min on 16 vCPUs (AMD EPYC)."]}}